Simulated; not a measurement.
{"formula": "Mn3As2", "space_group": "C2/m", "property": "surface energy and work function", "of": {"face": "(2 0 -1)", "termination": "half a plane of Mn, with MnAs at 1.22 Å beneath it as cut"}, "method": {"name": "r²SCAN on a slab", "program": "dft", "known_error": "In our r²SCAN tests on four faces of Fe and Ni, work functions were 0.25 to 1.0 eV too low, and Fe's mean surface energy matched measurement; other magnets' are untested."}, "notes": ["The slab was started in the crystal's magnetic order, and no other was tried at the face.", "The surface stress is rough: in our test on one face of a metal, it went from 0.8 to 1.9 N/m with the mesh and the thickness.", "The moments are sizes, for each element's outermost atoms, however deep those lie. Each is within a sphere whose radius is about 0.4 of its atom's shortest bond, so a change in that bond at the face changes the value by that alone.", "The cut leaves half of one plane on each side, and a face that ends in a whole plane can have very different values.", "The cut breaks 19.5 Mn–As (2.51 to 2.80 Å) and 3.9 Mn–Mn (3.07 Å) bonds per nm², for the two new faces together.", "The slab is bare and stoichiometric. A learned potential (PET-OMat) chose its cut and starting positions, from which r²SCAN relaxed it. A reconstruction may have been missed, and no other thickness was tried.", "The remaining notes are on the crystal's structure and ground state.", "A non-collinear magnetic order, of which none was calculated, may be lower.", "r²SCAN can give a metal moments that are too large, or that the real one lacks, and can choose the wrong order.", "r²SCAN's large moments on Mn made several metals' volumes over 5% too large in our tests."], "caution": "The crystal's structure or ground state is in some doubt; see the notes after the results.", "structure": {"cell": {"a": 13.318, "b": 3.73, "c": 9.263, "beta": 132.11}, "sites": [["Mn", "2a", 0, 0, 0], ["Mn", "2d", 0, 0.5, 0.5], ["Mn", "4i", 0.1206, 0, 0.4211], ["Mn", "4i", 0.2003, 0, 0.8282], ["As", "4i", 0.2521, 0, 0.316], ["As", "4i", 0.4419, 0, 0.1606]], "relaxed_in": "r²SCAN", "starting_structure": "a calculated one from the Materials Project", "slab": {"atoms": 80, "thickness_A": 13.3, "surface_cell": {"a": 7.46, "b": 13.77, "gamma": 90.0}}}, "values": {"surface_energy_J_per_m2": 0.79, "work_function_eV": 3.92, "tensile_surface_stress_averaged_over_directions_N_per_m": -0.2, "outer_atoms_move_out_from_slab_middle_A": {"Mn": -0.85}, "moment_within_spheres_of_topmost_atoms_μB": {"Mn": 3.91}, "their_moment_within_spheres_in_the_crystal_μB": {"Mn": 4.09}}, "ground_state": {"method": "r²SCAN", "program": "dft", "energy_above_hull_meV_per_atom": 31, "magnetic_order": "antiferromagnetic", "kind_of_order_is_decided_in_this_method": false}, "notes_on_the_results": {"notes": ["Another cut of this face gives 0.88 J/m², as the mean of its two sides.", "The remaining notes are on the crystal's structure and ground state.", "The crystal lies 31 meV per atom above another structure of this formula, one from our own calculations in space group Ibam.", "The magnetic order is undecided, since the lowest states are too close to rank with confidence."]}, "run_times": {"this_property": ["The learned potential PET-OMat, first guess at the structure, which DFT may not use (20 atoms): 8 s on 4 vCPUs (AMD EPYC).", "The learned potential PET-OMat, screening and relaxations of candidate slabs, 3 runs (at most 96 atoms): from 49 s (1 face) to 4.2 min (15 faces) on 16 vCPUs (AMD EPYC), summing to 6.5 min.", "r²SCAN relaxation in a fixed cell (40 atoms, 30 k-points, spin-polarised, cell with vacuum, 5 steps): 7 s on one H100 GPU.", "r²SCAN relaxation in a fixed cell, 4 runs (spin-polarised, cell with vacuum): from 2.9 min (80 atoms, 15 k-points, 5 steps) to 14 min (60 atoms, 20 k-points, 6 steps) on 16 vCPUs, summing to 35 min.", "r²SCAN single point, 8 runs (spin-polarised): from 34 s (20 atoms, 648 k-points) to 13 min (60 atoms, 45 k-points, cell with vacuum) on 16 vCPUs, summing to 28 min.", "r²SCAN single point (80 atoms, 32 k-points, spin-polarised, cell with vacuum): 12 s on one H100 GPU.", "Together these used 19 vCPU-hours and 19 s of an H100.", "These runs were for 5 cuts of its faces together."]}}